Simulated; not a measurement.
{"formula": "BaTe3", "space_group": "Pmm2", "property": "band gap", "method": {"name": "HSE06, without phonons or spin–orbit coupling, but for the values that name the coupling", "program": "dft", "known_error": "In our tests HSE06 closed several narrow gaps, of up to 0.3 eV, and an optical one of 0.75 eV. A zero can also be false where the real crystal has a lower symmetry."}, "notes": ["The calculation keeps the crystal's symmetry, so it could miss a gap that needs orbitals or charges to order, or atoms to pair."], "structure": {"cell": {"a": 5.702, "b": 5.824, "c": 4.482}, "sites": [["Ba", "1a", 0, 0, 0], ["Te", "1b", 0, 0.5, 0.4891], ["Te", "1c", 0.5, 0, 0.5086], ["Te", "1d", 0.5, 0.5, 0.6754]], "relaxed_in": "r²SCAN+rVV10", "starting_structure": "a calculated one from the Alexandria database"}, "values": {"band_gap_eV": 0.0, "band_gap_with_spin_orbit_eV": 0.0}, "ground_state": {"method": "r²SCAN+rVV10", "program": "dft", "energy_above_hull_meV_per_atom": 66, "band_gap_eV": 0.0, "band_gap_with_spin_orbit_eV": 0.0, "magnetic_order": "none"}, "notes_on_the_results": {"notes": ["The valence and conduction bands overlap, by at least 0.38 eV.", "When HSE06 is made self-consistent with spin–orbit coupling, any gap is still under 0.05 eV.", "The remaining notes are on the crystal's structure and ground state.", "The crystal lies 66 meV per atom above another structure of this formula, one from the Materials Project in space group P-42_1m."]}, "run_times": {"this_property": ["HSE06 single point with band energies (4 atoms, 108 k-points, bands at 10 k-points): 15 s on 16 vCPUs (AMD EPYC).", "HSE06+SOC single point with band energies (4 atoms, 108 k-points, bands at 3 k-points): 98 s on 16 vCPUs (AMD EPYC).", "Together these used 30 vCPU-minutes."]}}